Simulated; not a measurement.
{"step": "SiI4* → SiI3* + I*", "face": "Ti₅Si₃(0001)", "about": "Part of a network of reactions for the thermal atomic layer deposition of Ti5Si3 on itself. The slab was cut from the crystal at rev-vdW-DF2's lattice (a = 7.444, c = 5.105 Å), and is 7.7 Å thick, with its lowest 53% of atoms held and Si and Ti outermost. In rev-vdW-DF2 it had the lowest surface energy of 13 endings of 3 low-index faces that aren't polar, each in its smallest cell, at chemical potentials midway between those of the film's equilibria with its two neighbouring solids. It's a magnet in rev-vdW-DF2, with up to 0.3 μB on an atom, and the learned potentials that proposed its structures take no spin. In rev-vdW-DF2's tests of this slab with Cl, CO and an adatom, a finer k-mesh than the energies' moved an energy of adsorption by up to 0.005 eV (0.2%), and more held layers by 0.08 eV (3.8%), where the percentages are of those energies' mean size. The moments lie in the slab's held underside, and the calculated crystal has none. They vary by a few μB a cell with the method and the k-mesh, at little cost in energy. r²SCAN+rVV10 would make the clean slab a stronger magnet, and 10 meV an atom lower than without spin, but that state isn't used.", "method": "Plane-wave PAW DFT in our DFT code. rev-vdW-DF2 made the structures and vibrations, from starts that learned potentials proposed, and r²SCAN+rVV10, optB88-vdW and RPBE are single points on those structures. optB88-vdW is close kin to rev-vdW-DF2, so their agreement shows little, and RPBE has no dispersion, so it binds large fragments too weakly. A star marks what is adsorbed. Each fragment is alone in its cell on a clean face, where a film that grows is crowded and rough. Energies are electronic, with no zero-point energy unless they say so. The slab is Ti54Si36, with its lowest 48 atoms held, in a cell of 1.44 nm² by 27.5 Å, with a dipole correction. Its k-mesh is 2×2 shifted for structures and 3×3 shifted for energies, which are extrapolated from a Gaussian smearing of 0.2 eV. Each energy had a search for lower electronic states. rev-vdW-DF2's also tested for a magnet, and the other methods have spin only where it found one. Wavenumbers are with the slab held still, so by the reduced mass the stretch of a bond to one of its atoms is too low, by up to about half where that atom is much the lighter. Reactants and products are each at their lowest found, and apart, from runs that aren't among those timed here. For a metal complex that any cycle doses, a whole silane, H2, O2, O3 and N2O, that is only among the forms in which it lands from the gas. Free molecules and solids were relaxed in rev-vdW-DF2 too, in cells and meshes of their own, and each method has one cutoff for them and the slab. Atoms count as bonded within 1.22 times the sum of their covalent radii plus 0.1 Å, and hollows of different stacking aren't told apart.", "search": "The learned potential PET-MAD began 18 scans and 40 guesses with the bonds half made, and refined the lowest, which it also tried at 24 other places. Another learned potential climbed from 32 copies of the lowest tops. DFT tried 2 of the lowest paths, and a lower one may exist. Moves between sites and conformers are taken to be faster than the step. One calculator jumped between all these structures, which is the likely cause of any warning on its trajectory's energy.", "known_errors": ["Against 15 barriers of small molecules on Ru, Rh, Ir and NiAl, derived from measurements (three are those of functionals that match molecular beams, one of them RPBE), the mean absolute error was 0.41 eV (46% of the mean size) in rev-vdW-DF2, 0.50 (55%) in r²SCAN+rVV10, 0.35 (39%) in optB88-vdW and 0.16 (18%) in RPBE. On average rev-vdW-DF2 put the 7 from the gas 0.56 eV (77%) too low, the 5 splittings on the surface 0.29 eV (31%) too low and the 3 recombinations 0.28 eV (22%) too high. In rev-vdW-DF2, 29 differences between them of over 0.2 eV (0.87 on average) were 58% off, and 86% had the right sign. So rev-vdW-DF2 missed our pass mark (0.2 eV and 25%, with differences under 50% off and 85% right in sign). RPBE met it. Trends between faces are barely tested. No measured case had a halogen, a precursor or a large ligand, or was on Mo or a silicide.", "A random 162 steps were searched again on PET-MAD alone, about three times as hard and from another seed. In rev-vdW-DF2 its top was over 0.1 eV lower (about 14% of a typical barrier) in 24, and that much higher in 11. Only 10 of the lower ones were converged saddles that lead to the products, and those were at most 0.5 eV lower.", "As a test of the program alone, VASP made r²SCAN+rVV10 single points on the same structures for 1099 steps of smaller fragments without spin. Its barriers differed from our DFT code's by a mean 0.004 eV (0.6% of their mean size), and by at most 0.03."], "outcome": "On the lowest proposed path DFT found no saddle, and its products relaxed straight back to the reactants. The path may rise further, so the barrier is a lower bound for it. The top is no stationary point: DFT relaxed it with its reacting coordinates held where PET-MAD's path was highest, and with springs on any other bond within the adsorbate that was about to part.", "top_above_the_reactants_eV": {"rev-vdW-DF2": 0.0, "r²SCAN+rVV10": 0.01, "optB88-vdW": 0.0, "RPBE": 0.0, "range": "0.01 eV, of values near zero (0.01 eV without RPBE)"}, "top_above_the_free_molecule_eV": {"rev-vdW-DF2": -2.3, "r²SCAN+rVV10": -2.17, "optB88-vdW": -2.38, "RPBE": -0.86, "range": "1.52 eV, 79% of their mean size (0.21 eV without RPBE)", "signs": "agree"}, "reaction_energy_eV": {"rev-vdW-DF2": -3.53, "r²SCAN+rVV10": -3.81, "optB88-vdW": -3.36, "RPBE": -3.02, "range": "0.79 eV, 23% of their mean size (0.45 eV without RPBE)", "signs": "agree"}, "rates": {"about": "By transition-state theory, at kT/h over the highest in free energy of the top and the two sides, with no tunnelling, diffusion or count of equivalent paths. Where two fragments meet, a constant is per site, and is to be multiplied by both coverages. The adsorbate's atoms vibrate harmonically on a rigid slab, with imaginary modes and those under 50 cm⁻¹ raised to that, which understates the entropy of what is loosely bound.", "°C": [200, 300, 400], "forward": {"rev-vdW-DF2_zero_point_change_to_the_top_eV": 0.0, "rev-vdW-DF2_prefactor_over_the_top_at_300_°C_per_s": "1.6e+12", "log10_rate_constant_per_s": {"rev-vdW-DF2": [12.2, 12.2, 12.2], "r²SCAN+rVV10": [12.1, 12.1, 12.2], "optB88-vdW": [12.3, 12.3, 12.2], "RPBE": [12.3, 12.3, 12.3], "range": [0.2, 0.2, 0.1], "range_without_RPBE": [0.2, 0.2, 0.0]}}, "backward": {"rev-vdW-DF2_zero_point_change_to_the_top_eV": -0.01, "rev-vdW-DF2_prefactor_over_the_top_at_300_°C_per_s": "7.7e+12", "log10_rate_constant_per_s": {"rev-vdW-DF2": [-24.6, -18.1, -13.5], "r²SCAN+rVV10": [-27.7, -20.6, -15.6], "optB88-vdW": [-22.8, -16.5, -12.2], "RPBE": [-19.1, -13.5, -9.6], "range": [8.6, 7.1, 6.0], "range_without_RPBE": [4.9, 4.1, 3.4]}}, "from_the_gas": {"about": "Of an ideal gas that is trapped at every collision, and then either leaves or takes this step, on 15 sites a nm².", "collisions_per_site_and_s_at_10_Pa": [3500.0, 3200.0, 2900.0], "log10_chance_per_collision": {"rev-vdW-DF2": [0.0, 0.0, 0.0], "r²SCAN+rVV10": [0.0, 0.0, 0.0], "optB88-vdW": [0.0, 0.0, 0.0], "RPBE": [0.0, 0.0, 0.0], "range": [0.0, 0.0, 0.0], "range_without_RPBE": [0.0, 0.0, 0.0]}}}, "in_rev-vdW-DF2": {"apart": {"SiI4*": "I to 1 Ti (×3)", "I*": "I to 3 Ti", "SiI3*": "I to 1 Ti (×3); Si to 3 Ti"}, "along_the_path": {"before": {"eV_against_the_top_on_the_structures_mesh": -0.06, "parting_Si2–I5_Å": 3.33, "bonded": "I to 1 Ti (×3)"}, "top": {"eV_against_the_top_on_the_structures_mesh": 0.0, "parting_Si2–I5_Å": 2.73, "bonded": "I to 1 Ti (×3)"}}, "at_the_top": {"bonds_to_the_slab_Å": {"I1–Ti(s)": [2.8], "I4–Ti(s)": [2.8], "I5–Ti(s)": [2.77]}, "own_bonds_Å": {"I1–Si2": 2.66, "Si2–I3": 2.53, "Si2–I4": 2.66, "Si2–I5": 2.73}, "bader_charge_e": -0.65, "bader_charges_e": {"I1": -0.37, "Si2": 0.83, "I3": -0.38, "I4": -0.37, "I5": -0.36}, "work_function_eV": {"clean": 4.54, "with_it": 4.72}, "d_band_centre_of_the_bonded_atoms_when_clean_eV": 0.95, "moment_of_the_cell_μB": {"clean": 2.07, "with_it": 1.34}, "largest_move_of_a_slab_atom_Å": 0.14, "wavenumbers_cm-1": "3 15 29 31 33 56 56 60 86 87 88 97 257 268 332", "structure_Å": "I1 0.00 0.00 2.68; Si2 2.06 -1.18 3.87; I3 2.06 -0.89 6.39; I4 4.12 0.00 2.68; I5 2.06 -3.62 2.66; Ti(s) 0.41 -0.26 -0.08; Ti(s) 3.72 -0.26 -0.08; Ti(s) 2.06 -3.13 -0.07"}}, "notes": ["SiI4* is taken as it lands from the gas, with no full bond from its Si to the slab. A form with one may be much lower, and may be the one in which it lands on another face."], "doubts": ["Some of these results are doubtful; see the notes after them."], "notes_on_the_results": {"doubts": ["SiI4* has no spin in r²SCAN+rVV10, which would make the slab a stronger magnet. Its energy includes rev-vdW-DF2's change with spin less the clean slab's, of 0.00 eV.", "SiI4* had the program's warning on its electronic state: unconfirmed state.", "I* has no spin in r²SCAN+rVV10, which would make the slab a stronger magnet. Its energy includes rev-vdW-DF2's change with spin less the clean slab's, of -0.03 eV.", "I* had the program's warning on its electronic state: unconfirmed state.", "SiI3* has no spin in r²SCAN+rVV10, which would make the slab a stronger magnet. Its energy includes rev-vdW-DF2's change with spin less the clean slab's, of -0.01 eV.", "SiI3* had the program's warning on its electronic state: unconfirmed state.", "The top has no spin in r²SCAN+rVV10, which would make the slab a stronger magnet. Its energy includes rev-vdW-DF2's change with spin less the clean slab's, of 0.00 eV.", "The top had the program's warning on its electronic state: unconfirmed state.", "On PET-MAD the molecule broke as it landed in 102 of 112 tries, so it probably also has a faster way to split than this one."]}, "run_times": ["a search for a fragment's poses with the learned potential PET-MAD (95 atoms): 1,559 s on 16 vCPUs (Intel Xeon).", "a search for a step's saddles with the learned potential PET-MAD (95 atoms): 1,836 s on 16 vCPUs (AMD EPYC).", "rev-vdW-DF2 search for a saddle and its ends in our DFT code, with the learned potential PET-MAD choosing the steps, 2 runs (95 atoms): 5,946 to 7,258 s each on 16 vCPUs (Intel Xeon).", "rev-vdW-DF2 relaxation of a slab in our DFT code (90 atoms): 360 s on 16 vCPUs (AMD EPYC).", "rev-vdW-DF2 single point on a slab in our DFT code, with a search for lower electronic states, 5 runs (90 to 95 atoms): 76 to 4,405 s each on 16 vCPUs (AMD EPYC, Intel Xeon).", "r²SCAN+rVV10 single point on a slab in our DFT code, with a search for lower electronic states, 2 runs (90 to 95 atoms): 168 to 283 s each on 16 vCPUs (AMD EPYC).", "optB88-vdW single point on a slab in our DFT code, with a search for lower electronic states, 2 runs (90 to 95 atoms): 2,312 to 5,831 s each on 16 vCPUs (Intel Xeon).", "RPBE single point on a slab in our DFT code, with a search for lower electronic states, 2 runs (90 to 95 atoms): 973 to 1,561 s each on 16 vCPUs (AMD EPYC).", "searches for saddles and their ends with a learned potential, and not DFT (95 atoms): 26 s on one shared H100.", "rev-vdW-DF2 force constants of an adsorbate by finite differences in our DFT code (95 atoms): 2,176 s on 16 vCPUs (Intel Xeon)."]}